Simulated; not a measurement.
{"formula": "Sc2RuGa", "space_group": "P4/mmm", "property": "Bader charges", "method": {"name": "r²SCAN, with Bader's analysis of the density", "program": "our DFT code", "known_error": "In our tests on over 100 crystals, our DFT code's and VASP's mean charges of an element differed by 0.01 e in the median, and by about 0.3 e at most, in perchlorates, where our DFT code's match a calculation with all the electrons."}, "notes": ["A Bader charge is not an oxidation state: in a salt it's usually smaller, and in an alloy it also counts how the atoms share the space.", "Our own script averages the atoms' charges, and gives any maximum of the density on a bond between two like atoms of a non-metal or metalloid to those atoms.", "Electrons between the atoms, as in an electride, count as an atom's unless the density has a maximum there."], "caution": "The crystal's structure or ground state is in some doubt; see the notes after the results.", "structure": {"cell": {"a": 4.559, "c": 3.335}, "sites": [["Sc", "2e", 0, 0.5, 0.5], ["Ru", "1a", 0, 0, 0], ["Ga", "1c", 0.5, 0.5, 0]], "relaxed_in": "r²SCAN", "starting_structure": "a calculated one from the Open Quantum Materials Database"}, "values": {"mean_charges_e": {"Sc": 1.49, "Ru": -1.74, "Ga": -1.23}, "mean_basin_volumes_Å3": {"Sc": 10.8, "Ru": 25.5, "Ga": 22.3}}, "ground_state": {"method": "r²SCAN", "program": "our DFT code", "energy_above_hull_meV_per_atom": 47, "magnetic_order": "none"}, "notes_on_the_results": {"notes": ["The remaining notes are on the crystal's structure and ground state.", "The crystal lies 47 meV per atom above another structure of this formula, one built by analogy with a form of Sc₂RuIn, in space group P4/mmm too but with its atoms arranged differently."]}, "run_times": {"this_property": ["Our DFT code, r²SCAN single point with Bader charges (4 atoms, 3,146 k-points): 30 s on 4 vCPUs (Intel Xeon)."]}}